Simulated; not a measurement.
{"formula": "ZrBi2", "space_group": "C2/m", "property": "orbital make-up of the electronic states", "method": {"name": "r²SCAN+rVV10, with Löwdin's projections of the states", "program": "our DFT code", "known_error": "In our tests on 61 crystals, our DFT code and VASP agreed within 0.05 eV on a centre and 1 point on a share nine times in ten, but another choice of orbitals often changes a share by 10 to 60% of itself, and typically moves a centre by 0.1 eV, or by 0.3 for an early metal's d and 0.7 for a metal's p."}, "notes": ["Our DFT code projects the states on free atoms' orbitals, made orthogonal by Löwdin's method, and our own script averages over energy, so counts and shares are approximate.", "A shell's centre is the mean energy of the middle 80% of its filled states, over all its element's atoms, and its marks are the means around their 10% and 90% points. Its count includes its share of the bonds, so a formally empty shell has one too.", "Energies are from the Fermi level, and states are counted down to −17 eV. A shell may have gaps between its marks, so its centre is a mean and needn't be a level. Weight in a distant band can pull a mark far out, and the centre too.", "Densities of states are of both spins, and are converged to about 5%, except beside narrow peaks and in dips. Those at the Fermi level are averaged over about 0.1 eV, so beside a steep edge they take in its tail.", "The rest of the states lies in shells that aren't named, such as most elements' outer s, or in no orbital, as between the atoms. Most metals' empty p shells aren't projected on, so their neighbours' counts and shares take in part of that weight.", "These states are calculated without spin–orbit coupling, which would split Bi 6p."], "caution": "The crystal's structure or ground state is in some doubt; see the notes after the results.", "structure": {"cell": {"a": 10.804, "b": 4.028, "c": 8.214, "beta": 113.59}, "sites": [["Zr", "4i", 0.1592, 0, 0.1673], ["Bi", "4i", 0.1584, 0, 0.5481], ["Bi", "4i", 0.4373, 0, 0.149]], "relaxed_in": "r²SCAN+rVV10", "starting_structure": "a calculated one from the Alexandria database"}, "values": {"filled_shells": {"Zr 4d": {"electrons_per_atom": 3.1, "centre_eV": -2.06, "lower_mark_eV": -6.5, "upper_mark_eV": -0.6}, "Bi 6s": {"electrons_per_atom": 1.8, "centre_eV": -11.15, "lower_mark_eV": -12.6, "upper_mark_eV": -7.3}, "Bi 6p": {"electrons_per_atom": 3.3, "centre_eV": -2.97, "lower_mark_eV": -5.9, "upper_mark_eV": -1.1}}, "states_at_the_fermi_level_per_eV_per_atom": 0.3, "mean_states_per_eV_per_atom_in_ranges_from_the_fermi_level": {"−1.5 to 0 eV": 0.52, "−0.3 to 0 eV": 0.28, "0 to 0.3 eV": 0.5, "0 to 1.5 eV": 0.7}, "shares_at_the_fermi_level_percent": {"Zr 4d": 54, "Bi 6p": 40, "Bi 6s": 3, "the rest": 3}, "states_at_the_fermi_level_per_eV_per_atom_of_its_element": {"Zr 4d": 0.49, "Bi 6s": 0.013, "Bi 6p": 0.18}}, "ground_state": {"method": "r²SCAN+rVV10", "program": "our DFT code", "energy_above_hull_meV_per_atom": 35, "magnetic_order": "none"}, "notes_on_the_results": {"notes": ["Within 1.5 eV of the Fermi level the density of states, per eV and atom and averaged over about 0.1 eV, is highest (0.93) at +1.25 eV. Within 1.5 eV of the Fermi level it is lowest (0.26) at −0.10 eV.", "The remaining notes are on the crystal's structure and ground state.", "The crystal lies 35 meV per atom above another structure of this formula, one from the Materials Project in space group Pnnm."]}, "run_times": {"this_property": ["Our DFT code, r²SCAN+rVV10 single point with density of states (6 atoms, 10×10×10 k-mesh, 18×18×18 k-mesh for the density of states): 46 s on 16 vCPUs (AMD EPYC)."]}}